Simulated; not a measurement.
{"formula": "KMnTc2O8", "space_group": "P-3m1", "property": "plasma frequency and Fermi velocity", "method": {"name": "r²SCAN", "program": "The DFT code and BoltzTraP2 26.3.1", "known_error": "In our tests on 28 metals, its plasma frequencies missed the measured ones by 13% in the median and were mostly too high, most of all in the magnets Fe and FeSn, at 1.7 and 2.6 times the measured."}, "notes": ["BoltzTraP2 interpolated the bands from 336 irreducible k-points. The sums over the Fermi surface are at 300 K, without spin–orbit coupling. The plasma frequency is Drude's, unscreened. All electrons are taken to have one mean free path λ, which isn't calculated. Correlations that make electrons heavier are left out.", "These are the figures of the magnetic order that is given, and can change much with that order.", "The remaining notes are on the crystal's structure and ground state.", "Without a U, r²SCAN can turn an insulating oxide or halide with moments into a metal.", "r²SCAN can give a metal moments that are too large, or that the real one lacks, and can choose the wrong order."], "caution": "The crystal's structure or ground state is in some doubt; see the notes after the results.", "structure": {"cell": {"a": 5.711, "c": 7.131}, "sites": [["K", "1a", 0, 0, 0], ["Mn", "1b", 0, 0, 0.5], ["Tc", "2d", "1/3", "2/3", 0.2426], ["O", "2d", "1/3", "2/3", 0.0019], ["O", "6i", 0.1664, 0.8336, 0.323]], "relaxed_in": "r²SCAN", "starting_structure": "a calculated one from the Alexandria database"}, "values": {"plasma_frequency_eV": 0.99, "rms_fermi_velocity_1e5_m_per_s": 1.24, "resistivity_times_mean_free_path_1e-16_ohm_m2": 67.7, "lowest_plasma_frequency_eV": 0.39, "highest_plasma_frequency_eV": 1.18, "resistivity_times_mean_free_path_along_best_axis_1e-16_ohm_m2": 48.6, "resistivity_times_mean_free_path_along_worst_axis_1e-16_ohm_m2": 312, "spin_polarisation_of_current_percent": -100}, "ground_state": {"method": "r²SCAN", "program": "dft", "energy_above_hull_meV_per_atom": 115, "magnetic_order": "ferromagnetic", "kind_of_order_is_decided_in_this_method": false}, "notes_on_the_results": {"notes": ["The plasma frequency is 1.18 eV in the ab plane and 0.39 along c, with a root mean square of 0.99.", "The resistivity times λ is 48.6 × 10⁻¹⁶ Ω m² in the ab plane and 312 along c, with a harmonic mean of 67.7.", "The mean plasma frequency is 0.00 eV for the majority spin and 0.99 eV for the minority spin, which add in squares. In these sums the two spins have 0.00 and 0.41 states per eV and atom. With one relaxation time, the current's spin polarisation is 100%, in favour of the minority spin.", "The remaining notes are on the crystal's structure and ground state.", "The magnetic order is undecided, since the lowest states are too close to rank with confidence.", "The Mn ions lie on a symmetry axis and, by a rough count from the net moment, may have their d level partly filled. Uniform strains that split it led to no clearly lower state, but no run started from a Jahn–Teller distortion that alternates from ion to ion. So r²SCAN could have missed a gap that needs such a distortion, or an order of the orbitals or charges.", "The ground state's Fermi level lies about 0.3 eV above a gap of about 0.9 eV, with 1 electron between them for every 12 atoms."]}, "run_times": {"this_property": ["r²SCAN single point with band energies, 5 runs (12 atoms, 525 k-points, spin-polarised): from 11 s (bands at 336 k-points) to 29 s (bands at 320 k-points) on 16 vCPUs, summing to 99 s.", "BoltzTraP2, band interpolation and Boltzmann transport, 3 runs (12 atoms, 5 bands): from 2 s (55 irreducible k-points) to 3 s (336 irreducible k-points) on 4 vCPUs (AMD EPYC), summing to 8 s.", "Together these used 27 vCPU-minutes."]}}